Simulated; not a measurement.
{"formula": "Ho2Te4O11", "space_group": "C2/c", "property": "Bader charges", "method": {"name": "r²SCAN, with Bader's analysis of the density", "program": "our DFT code", "known_error": "In our tests on ten compounds of lanthanides with 4f in the core, our DFT code's charge on the lanthanide was 0.03 to 0.08 e higher than VASP's, and no other element's differed by more."}, "notes": ["A Bader charge is not an oxidation state: in a salt it's usually smaller, and in an alloy it also counts how the atoms share the space.", "Our own script averages the atoms' charges, and gives any maximum of the density on a bond between two like atoms of a non-metal or metalloid to those atoms.", "The values leave out spin–orbit coupling.", "The remaining notes are on the crystal's structure and ground state.", "Ho is calculated as trivalent, with its 4f electrons held in the core, so their moment and levels are left out. Its PAW file is pslibrary's, regenerated with an added f projector that was set by agreement with VASP.", "The gap in r²SCAN is usually too narrow, but the 4f levels that are left out, above all Pr's and Tb's, can really lie inside a wide gap, and make the real one narrower still.", "The ground state's values with spin–orbit coupling are our DFT code's without it, plus the changes that VASP finds in r²SCAN, since our DFT code can't add it with our PAW files that hold 4f electrons in the core."], "values": {"mean_charges_e": {"Ho": 2.29, "Te": 2.36, "O": -1.27}, "mean_basin_volumes_Å3": {"Ho": 12.5, "Te": 17.3, "O": 13.6}}, "structure": {"cell": {"a": 12.348, "b": 5.107, "c": 16.091, "beta": 105.7}, "sites": [["Ho", "8f", 0.1185, 0.2485, 0.0363], ["Te", "8f", 0.1213, 0.2202, 0.698], ["Te", "8f", 0.1285, 0.219, 0.3747], ["O", "4e", 0, 0.6513, 0.25], ["O", "8f", 0.0236, 0.0806, 0.5949], ["O", "8f", 0.0702, 0.3914, 0.4557], ["O", "8f", 0.1467, 0.4433, 0.1664], ["O", "8f", 0.208, 0.0461, 0.947], ["O", "8f", 0.2464, 0.0629, 0.6257]], "relaxed_in": "r²SCAN", "starting_structure": "a measured one from the Crystallography Open Database"}, "ground_state": {"method": "r²SCAN", "program": "our DFT code", "energy_above_hull_meV_per_atom": 0, "magnetic_order_without_4f_moments": "none"}, "run_times": {"this_property": ["Our DFT code, r²SCAN single point with Bader charges (34 atoms, 108 k-points): 34 s on 16 vCPUs (AMD EPYC)."]}}